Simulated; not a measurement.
{"formula": "Rb2Er2ZrS6", "space_group": "C2/m", "property": "relaxed structure and formation energy", "method": {"name": "r²SCAN+rVV10", "program": "our DFT code"}, "notes": ["A learned potential took the relaxation's first steps, and DFT finished it. No distortion of lower symmetry was looked for, except any that an order of spins or orbitals brings, so the crystal may be unstable against one.", "The hull is built from a list of measured and predicted phases of these elements, in the same method. Most of those were relaxed by a learned potential and then loosely by DFT, which in a few left the potential's cell as it was.", "A label such as S1 counts that element's sites, in the structure's order.", "Our list of phases has no other structure of this formula, so none was compared.", "Er is calculated as trivalent, with its 4f electrons held in the core, so their moment and levels are left out. Its PAW file is pslibrary's, regenerated with an added f projector that was set by agreement with VASP.", "Holding 4f in the core leaves false steps in formation energy from one lanthanide to the next. The energy above the hull mostly cancels these steps. A frozen 4f shell overstates the lanthanides' contraction. In our r²SCAN tests against measured cells, insulators' volumes were typically 2% too large with Pr or Nd and 1 to 2% too small with Dy to Tm, against 0.5% too large with Y, La or Lu.", "The gap in r²SCAN+rVV10 is usually too narrow, but the 4f levels that are left out, above all Pr's and Tb's, can really lie inside a wide gap, and make the real one narrower still."], "values": {"formation_energy_eV_per_atom": -2.096, "energy_above_hull_meV_per_atom": 0, "band_gap_eV": 2.19, "gap_is_direct": false, "least_direct_gap_eV": 2.53, "density_g_per_cm3": 4.33, "volume_Å3_per_atom": 27.49, "magnetic_order_without_4f_moments": "none", "dimensions_of_bonding": 3, "is_polar": false, "nearest_neighbours_Å": {"Zr–S": 2.59, "Er–S": 2.7, "Rb–S": 3.28}, "neighbours": {"Rb": "6 S (2 at 3.28, 2 at 3.29 and 2 at 3.33 Å)", "Er": "6 S (2 at 2.70 and 4 at 2.71 Å) [ErS₆ octahedron, angles 84 to 94°]", "Zr": "6 S at 2.59 Å [ZrS₆ octahedron]", "S1": "1 Zr at 2.59 Å, 2 Er at 2.70 Å and 2 Rb at 3.28 Å", "S2": "1 Zr at 2.59 Å, 2 Er at 2.71 Å and 2 Rb at 3.29 and 3.33 Å"}, "shortest_distances_of_other_pairs_Å": {"Rb–Rb": 3.84, "Er–Er": 3.86, "Er–Zr": 3.87}, "lowest_mixture_of_other_formulas": [{"formula": "Rb3Er3ZrS8", "space_group": "R-3m", "share_of_atoms": 0.909, "formation_energy_eV_per_atom": -2.117, "structure_is_from": "Alexandria"}, {"formula": "ZrS2", "space_group": "P-3m1", "share_of_atoms": 0.091, "formation_energy_eV_per_atom": -1.796, "structure_is_from": "the Materials Project"}], "energy_above_that_mixture_meV_per_atom": -8}, "structure": {"cell": {"a": 6.727, "b": 11.595, "c": 8.085, "beta": 106.48}, "sites": [["Rb", "4g", 0, 0.1697, 0], ["Er", "4h", 0, 0.3335, 0.5], ["Zr", "2c", 0, 0, 0.5], ["S", "4i", 0.2558, 0, 0.3135], ["S", "8j", 0.2244, 0.1599, 0.6873]], "relaxed_in": "r²SCAN+rVV10", "before_relaxation": {"source": "a calculated one from the Alexandria database", "space_group": "C2/m", "cell": {"a": 6.793, "b": 11.698, "c": 8.201, "beta": 106.32}, "sites": [["Rb", "4g", 0, 0.1691, 0], ["Er", "4h", 0, 0.3334, 0.5], ["Zr", "2c", 0, 0, 0.5], ["S", "4i", 0.2562, 0, 0.3156], ["S", "8j", 0.223, 0.1601, 0.6852]]}}, "notes_on_the_results": {"notes": ["Through its 6 S, Er shares edges with 3 Er and 3 Zr. Through its 6 S, Zr shares edges with 6 Er. That count leaves out Rb.", "The formation energy is relative to bcc Rb, hcp Er (taken without spin, though weak 5d moments would lower that metal by about 20 meV per atom in r²SCAN with 4f frozen), ω-Zr (lower in r²SCAN+rVV10 than its usual form) and orthorhombic S₈.", "The relaxed crystal is itself among the listed phases, one from Alexandria.", "No moments survive from a start with parallel spins.", "The band gap is indirect, from Γ to the zone-boundary point k = (0, 1, 0). The least direct gap lies at the zone-boundary point k = (0, 1, 0). Here k is in the reciprocal axes of the conventional cell."], "on_the_method": {"known_error": "On compounds with a large volume per atom in our tests, it missed measured formation enthalpies by 0.06 eV per atom and volumes by 1.7% on average. Its competing phases and elements may have used any of our builds. Put on one zero, their energies agreed within 0.13 meV per atom in nine of ten, but about one magnetic run in fifty ended in another state."}}, "run_times": {"relaxation_and_ground_state": ["The learned potential PET-OMat, first guess at the structure, which DFT may not use (11 atoms): 10 s on 4 vCPUs (AMD EPYC).", "Our DFT code, r²SCAN+rVV10 single point (11 atoms, 30 k-points, spin-polarised): 30 s on 4 vCPUs (Intel Xeon).", "Our DFT code, r²SCAN+rVV10 single point (11 atoms, 180 k-points): 13 s on 16 vCPUs (Intel Xeon).", "Our DFT code, r²SCAN+rVV10 relaxation (11 atoms, 30 k-points, 4 steps): 8 s on 16 vCPUs (Intel Xeon).", "Our DFT code, r²SCAN+rVV10 single point with band energies (11 atoms, 32 k-points, bands at 76 k-points): 9 s on 16 vCPUs (Intel Xeon).", "Our DFT code, r²SCAN+rVV10 single point with band energies (11 atoms, 32 k-points, bands at 10 k-points): 13 s on 4 vCPUs (Intel Xeon).", "Together these used 12 vCPU-minutes."]}}